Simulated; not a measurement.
{"formula": "In3AsP2", "space_group": "Cc", "property": "phonon spectrum", "method": {"name": "harmonic phonons by finite displacements in r²SCAN+rVV10", "program": "The DFT code for the forces and phonopy 4.13 for the dynamical matrices, with our own scripts for the force constants, their interpolation and the sums", "known_error": "In our tests of r²SCAN on insulators without moments, the highest optical frequency at Γ, without any longitudinal shift, was typically 1.3% from the measured one (91 crystals) and the entropy at 298 K 1.2% (62), with nine in ten within about 6 and 4%, but one soft polar mode was 30% too low. Those tests had phonopy's usual interpolation, and not this one, which hasn't been tested against measurement. It's least sure for the softest sound waves, which it can make too stiff or too soft, and so for the displacements, above all in layers, chains or molecules."}, "notes": ["The force constants are from frozen waves at 6 distinct wavevectors, on a superlattice that is at least 14 Å across.", "The LO–TO splitting is from Born charges and ε∞ found by perturbation theory with r²SCAN.", "The optical frequencies at Γ are without the shift of the longitudinal modes.", "The sums over the modes are given whether or not the crystal survives to each temperature, and leave out anharmonicity and thermal expansion.", "An instability between the calculated wavevectors could be missed, as could a weak one to a uniform strain.", "The Debye temperature is that of a Debye spectrum with the same mean frequency, and can lie far from the usual one, which rests on the sound waves.", "Wavevectors q are in the reciprocal axes of the conventional cell. After ≡ comes the shortest equivalent one."], "caution": "The crystal's structure or ground state is in some doubt; see the notes after the results.", "structure": {"cell": {"a": 7.286, "b": 12.624, "c": 7.284, "beta": 109.45}, "sites": [["In", "4a", 0, 0.083, 0], ["In", "4a", 0.0097, 0.2459, 0.5008], ["In", "4a", 0.0118, 0.4124, 0.0086], ["As", "4a", 0.3821, 0.0842, 0.1275], ["P", "4a", 0.3819, 0.2517, 0.6285], ["P", "4a", 0.3825, 0.417, 0.1282]], "relaxed_in": "r²SCAN+rVV10", "starting_structure": "a calculated one from the Alexandria database"}, "values": {"has_imaginary_modes": false, "highest_frequency_cm-1": 340, "optical_frequencies_at_gamma_cm-1": [49, 49, 60, 64, 70, 70, 87, 88, 90, 91, 149, 150, 154, 155, 161, 210, 211, 215, 215, 222, 222, 298, 299, 302, 305, 306, 308, 311, 319, 328, 330, 333, 335], "highest_longitudinal_frequency_at_gamma_cm-1": 340, "frequencies_at_zone_boundary_cm-1": {"q = (0, 0, 1/2)": [41, 41, 41, 41, 63, 63, 69, 69, 88, 88, 90, 90, 112, 112, 150, 150, 154, 154, 212, 212, 215, 215, 223, 223, 301, 301, 304, 304, 311, 311, 323, 323, 330, 330, 334, 334], "q = (1, 0, 0) ≡ (0, 1, 0)": [44, 46, 49, 49, 59, 61, 64, 65, 70, 71, 88, 89, 106, 108, 150, 151, 162, 176, 213, 213, 216, 216, 223, 226, 300, 304, 306, 307, 308, 313, 318, 319, 321, 326, 335, 338], "q = (1/2, 1/2, 0)": [48, 52, 58, 59, 62, 64, 67, 71, 80, 83, 86, 87, 110, 114, 147, 149, 151, 151, 211, 212, 216, 219, 222, 227, 303, 304, 305, 306, 309, 314, 320, 321, 328, 330, 335, 336], "q = (1/2, 1/2, 1/2)": [48, 49, 52, 57, 59, 60, 64, 66, 68, 68, 79, 80, 121, 123, 141, 142, 162, 176, 214, 216, 217, 218, 220, 224, 305, 306, 307, 309, 311, 313, 316, 319, 325, 326, 331, 334], "q = (1, 0, 1/2) ≡ (0, 1, 1/2)": [56, 56, 61, 61, 63, 63, 70, 70, 73, 73, 83, 83, 130, 130, 134, 134, 151, 151, 214, 214, 218, 218, 223, 223, 305, 305, 308, 308, 310, 310, 322, 322, 328, 328, 333, 333]}, "dispersion_cm-1": {"(ζ, 0, 0)": {"ζ = 0": [0, 0, 0, 49, 49, 60, 64, 70, 71, 87, 88, 90, 91, 149, 150, 154, 155, 161, 210, 211, 215, 220, 222, 223, 298, 301, 305, 306, 306, 311, 319, 321, 330, 330, 335, 340], "ζ = 1/2*": [41, 44, 59, 61, 61, 66, 69, 71, 72, 82, 89, 90, 109, 132, 132, 149, 152, 153, 211, 212, 217, 220, 223, 225, 302, 304, 305, 307, 309, 312, 321, 321, 328, 330, 335, 336], "ζ = 1": [44, 46, 49, 49, 59, 61, 64, 65, 70, 71, 88, 89, 106, 108, 150, 151, 162, 176, 213, 213, 216, 216, 223, 226, 300, 304, 306, 307, 308, 313, 318, 319, 321, 326, 335, 338]}, "(0, ζ, 0)": {"ζ = 0": [0, 0, 0, 49, 49, 60, 64, 70, 71, 87, 88, 90, 91, 149, 150, 154, 155, 161, 211, 212, 215, 216, 222, 226, 299, 302, 304, 306, 308, 310, 317, 322, 328, 333, 334, 340], "ζ = 1/2*": [25, 38, 55, 57, 58, 60, 63, 67, 69, 73, 78, 82, 90, 138, 154, 155, 156, 169, 211, 213, 215, 216, 222, 226, 299, 303, 306, 307, 308, 312, 317, 321, 326, 329, 334, 339], "ζ = 1": [44, 46, 49, 49, 59, 61, 64, 65, 70, 71, 88, 89, 106, 108, 150, 151, 162, 176, 213, 213, 216, 216, 223, 226, 300, 304, 306, 307, 308, 313, 318, 319, 321, 326, 335, 338]}, "(0, 0, ζ)": {"ζ = 0": [0, 0, 0, 49, 49, 60, 64, 70, 71, 87, 88, 90, 91, 149, 150, 154, 155, 161, 210, 212, 215, 215, 222, 227, 298, 300, 305, 305, 308, 311, 319, 325, 330, 331, 335, 335], "ζ = 1/4*": [25, 25, 48, 48, 59, 63, 65, 68, 70, 87, 88, 90, 91, 147, 150, 150, 154, 154, 211, 213, 215, 215, 222, 226, 300, 300, 304, 304, 310, 311, 320, 324, 331, 331, 334, 334], "ζ = 1/2": [41, 41, 41, 41, 63, 63, 69, 69, 88, 88, 90, 90, 112, 112, 150, 150, 154, 154, 212, 212, 215, 215, 223, 223, 301, 301, 304, 304, 311, 311, 323, 323, 330, 330, 334, 334]}}, "density_of_states": {"bin_width_cm-1": 20, "percent_of_modes": [0, 1, 10, 17, 6, 1, 3, 9, 2, 0, 11, 6, 0, 0, 0, 19, 14]}, "mean_frequency_cm-1": 187, "mean_frequency_by_element_cm-1": {"In": 122, "As": 177, "P": 290}, "debye_temperature_of_the_mean_frequency_K": 359, "widest_gap_cm-1": 71, "branch_groups": [{"branches": 18, "range_cm-1": [0, 176], "kinetic_energy_percent": {"In": 83}}, {"branches": 6, "range_cm-1": [210, 227], "kinetic_energy_percent": {"As": 71, "In": 28}}, {"branches": 12, "range_cm-1": [298, 340], "kinetic_energy_percent": {"P": 88, "In": 11}}], "zero_point_energy_meV_per_atom": 34.8, "vibrational_free_energy_meV_per_atom": {"50 K": 34, "100 K": 29, "200 K": 9, "298 K": -21, "600 K": -156, "1000 K": -393}, "vibrational_entropy_J_per_K_mol_atoms": {"50 K": 5.0, "100 K": 12.7, "200 K": 25.1, "298 K": 33.9, "600 K": 50.5, "1000 K": 63.1}, "isochoric_heat_capacity_J_per_K_mol_atoms": {"50 K": 7.9, "100 K": 14.5, "200 K": 20.9, "298 K": 22.9, "600 K": 24.4, "1000 K": 24.7}, "isochoric_specific_heat_at_298_K_J_per_g_K": 0.285, "mean_on_site_force_constant_N_per_m": {"In": 139, "As": 160, "P": 164}, "rms_displacement_along_one_axis_at_298_K_Å": {"In": 0.104, "As": 0.098, "P": 0.096}, "rms_displacement_along_one_axis_at_0_K_Å": {"In": 0.041, "As": 0.042, "P": 0.049}, "rms_displacement_by_axis_at_298_K_Å": {"In": {"a": 0.104, "b": 0.104, "c": 0.104}, "As": {"a": 0.098, "b": 0.097, "c": 0.099}, "P": {"a": 0.096, "b": 0.096, "c": 0.096}}}, "ground_state": {"method": "r²SCAN+rVV10", "program": "dft", "energy_above_hull_meV_per_atom": 2, "magnetic_order": "none"}, "notes_on_the_results": {"notes": ["For the interpolation, each force constant, apart from the dipoles' part, which is summed by Ewald's method, is shared among its pair's periodic images, with weights that fall as the seventh power of their distance, and the shares are then adjusted to meet Born and Huang's conditions of rotational invariance and zero stress. That leaves the modes at the superlattice's own wavevectors as they were calculated.", "The zone's boundary is listed only where a wave doubles the cell. The softest mode there has 74% of its kinetic energy on In, 16% on As and 11% on P.", "The dispersion's lines are in the reciprocal axes of the conventional cell, and run from Γ up to the wave that doubles the primitive cell. A point with * is interpolated, which is least sure for the lowest branches, and can make a real mode imaginary, or an imaginary one real. At ζ = 0 the longitudinal modes have their shift for that direction.", "The remaining notes are on the crystal's structure and ground state.", "At its size, the gap in r²SCAN+rVV10 is typically 20 to 40% too narrow, by our tests, and can be under half the real one."]}, "run_times": {"this_property": ["r²SCAN+rVV10 single point, 163 runs: from 20 s (12 atoms, 192 k-points) to 2.3 min (24 atoms, 96 k-points) on 16 vCPUs, summing to 2.4 h.", "r²SCAN DFPT permittivity and Born charges with their ground state (12 atoms, 5×5×5 k-mesh, further k-points of its own for the field's response): 3.8 min on 16 vCPUs (Intel Xeon).", "phonopy, phonon spectrum and thermal properties from given force constants (12 atoms): 10 s on 4 vCPUs (Intel Xeon).", "phonopy, phonon spectrum and thermal properties from given force constants (12 atoms): 25 s on 1 vCPU (Intel Xeon).", "phonopy, phonon density of states from given force constants (12 atoms): 10 s on 1 vCPU (Intel Xeon).", "phonopy, phonon dispersion from given force constants (12 atoms): 1 s on 1 vCPU (Intel Xeon).", "Together these used 40 vCPU-hours."]}}